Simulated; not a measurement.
{"formula": "TlPbI3", "space_group": "Cmcm", "property": "Seebeck coefficient against doping and temperature", "of": {"carriers": "holes"}, "method": {"name": "Boltzmann equation at a constant relaxation time, on r²SCAN's bands with spin–orbit coupling and without rVV10", "program": "The DFT code and BoltzTraP2 26.3.1", "known_error": "In our only tests with gaps over 1 eV in r²SCAN, on three oxides and TiCoSb, whose gaps reach 2.2 eV, it fell short of all 14 measured coefficients, typically by a third. Our checks add no k-points between the lines that a note describes, so a value can occasionally be off by several times what they show, above all where many bands cross near an edge, as in a supercell."}, "notes": ["Each mass is that of one parabolic band with as many holes and the same conductivity or Seebeck coefficient.", "The values without an axis are for grains of all orientations side by side.", "While one sign of carrier conducts, the coefficient depends on how the relaxation time changes with energy, and not on its length. The second set of values has scattering in proportion to the density of states, which in doped crystals missed measurements by more, nearly always falling short, and sometimes had the wrong sign.", "The highest power factor is sought among the dopings of 10¹⁷ to 10²¹ per cm³ that give the coefficient the carriers' own sign, and leave the Fermi level within 0.5 eV of the gap.", "Doping only moves the Fermi level in the static crystal's bands, which is crude at 10²¹ per cm³. Phonon drag and polarons are left out, and whether the crystal can be so doped or so heated isn't calculated.", "The remaining notes are on the crystal's structure and ground state.", "Without spin–orbit coupling, the gap in r²SCAN+rVV10 of a halide of Tl or Pb is typically about 10% too narrow.", "With spin–orbit coupling a gap in r²SCAN+rVV10 is usually too narrow, so it needn't be nearer the real one than the gap without."], "structure": {"cell": {"a": 4.617, "b": 14.915, "c": 11.796}, "sites": [["Tl", "4c", 0, 0.2473, 0.25], ["Pb", "4a", 0, 0, 0], ["I", "4c", 0, 0.919, 0.25], ["I", "8f", 0, 0.356, 0.5583]], "relaxed_in": "r²SCAN+rVV10", "starting_structure": "a measured one from the Crystallography Open Database"}, "values": {"net_doping_per_cm3": [1e+18, 1e+19, 1e+20, 1e+21], "seebeck_coefficient_microvolt_per_K": {"300 K": [524, 334, 177, 51], "600 K": [654, 456, 265, 98], "900 K": [713, 515, 319, 137]}, "seebeck_coefficient_with_scattering_by_density_of_states_microvolt_per_K": {"300 K": [400, 208, 59, 15], "600 K": [540, 343, 160, 33], "900 K": [617, 420, 227, 64]}, "seebeck_coefficient_by_axis_microvolt_per_K": {"a": {"300 K": [512, 322, 166, 57], "600 K": [651, 453, 264, 107], "900 K": [720, 522, 327, 152]}, "b": {"300 K": [502, 312, 157, 83], "600 K": [661, 464, 279, 140], "900 K": [743, 545, 351, 178]}, "c": {"300 K": [540, 349, 188, 39], "600 K": [653, 455, 262, 79], "900 K": [698, 500, 303, 111]}}, "conductivity_over_relaxation_time_1e18_per_ohm_m_s": {"300 K": [0.031, 0.3, 2.6, 15], "600 K": [0.019, 0.19, 1.8, 13], "900 K": [0.014, 0.13, 1.3, 10]}, "conductivity_over_relaxation_time_by_axis_1e18_per_ohm_m_s": {"a": {"300 K": [0.028, 0.27, 2.2, 12], "600 K": [0.016, 0.16, 1.5, 11], "900 K": [0.012, 0.12, 1.1, 8.8]}, "b": {"300 K": [0.017, 0.17, 1.3, 6.9], "600 K": [0.0099, 0.098, 0.92, 7.0], "900 K": [0.0076, 0.076, 0.74, 6.4]}, "c": {"300 K": [0.047, 0.46, 4.2, 26], "600 K": [0.032, 0.31, 3.0, 20], "900 K": [0.021, 0.21, 2.1, 15]}}, "undoped_seebeck_coefficient_microvolt_per_K": {"900 K": -611}, "undoped_seebeck_coefficient_with_scattering_by_density_of_states_microvolt_per_K": {"900 K": -912}, "undoped_seebeck_coefficient_by_axis_microvolt_per_K": {"a": {"900 K": -772}, "b": {"900 K": -636}, "c": {"900 K": -360}}, "undoped_conductivity_over_relaxation_time_1e18_per_ohm_m_s": {"900 K": 0.00017}, "undoped_conductivity_over_relaxation_time_by_axis_1e18_per_ohm_m_s": {"a": {"900 K": 0.00024}, "b": {"900 K": 0.00011}, "c": {"900 K": 0.00016}}, "undoped_carriers_of_each_sign_per_cm3": {"900 K": 2400000000000000.0}, "fermi_level_below_the_valence_band_top_eV": {"300 K": [-0.08, -0.02, 0.05, 0.18], "600 K": [-0.25, -0.13, -0.01, 0.15], "900 K": [-0.46, -0.28, -0.09, 0.11]}, "conductivity_mass_in_electron_masses": {"300 K": [0.92, 0.94, 1.1, 1.9], "600 K": [1.5, 1.5, 1.6, 2.2], "900 K": [2.1, 2.1, 2.2, 2.8]}, "seebeck_mass_in_electron_masses": {"300 K": [1.3, 1.3, 1.7, 1.7], "600 K": [1.7, 1.7, 1.8, 1.8], "900 K": [1.8, 1.8, 1.8, 1.8]}, "highest_power_factor_over_relaxation_time_1e10_W_per_m_K2_s": {"300 K": 8.7, "600 K": 16, "900 K": 20}, "doping_at_that_power_factor_per_cm3": {"300 K": 2e+20, "600 K": 3e+20, "900 K": 5e+20}, "seebeck_coefficient_at_that_power_factor_microvolt_per_K": {"300 K": 135, "600 K": 172, "900 K": 183}, "gap_of_these_bands_eV": 1.67}, "ground_state": {"method": "r²SCAN+rVV10", "program": "dft", "energy_above_hull_meV_per_atom": 0, "magnetic_order": "none"}, "notes_on_the_results": {"notes": ["The bands have a gap of 1.67 eV, against a gap of 2.48 eV without spin–orbit coupling.", "Within 0.3 eV of their top, the valence bands have maxima at the zone-boundary point k = (0, 1, 0) (one valley), at a point near k = (0.21, 0, 0) (2 valleys, 0.05 eV lower), at the zone-boundary point k = (0.5, 0.5, 0) (2 valleys, 0.19 eV lower), at a point near k = (0.27, 0.01, 0.5) (2 valleys, 0.29 eV lower) and further off at other points. Here k is in the reciprocal axes of the conventional cell. Valleys with a barrier of under 15 meV between them count as one. Where two bands cross, the interpolation can make the crossing look like a valley.", "The sums count the calculated bands' states within 1.2 eV of the band edges, with BoltzTraP2's limit on the Fermi function's argument (fd._FD_XMAX) set to 60. For the second set, our script finds the mean squared velocity at each energy in bins of 0.005 meV, on up to eight randomly shifted k-meshes.", "BoltzTraP2 interpolated the bands from 594 k-points that symmetry leaves distinct, and misses further points near the edges by about 1 meV. The crystal's lattice planes lie up to 11.8 Å apart, so each k-point near a band edge was put on a line of 16 across the zone, at right angles to those planes. As a check, the sums were repeated with lines of half as many, and with a Fourier series that is smoother from one line to the next, each time with other random shifts. That changes the given tables of Seebeck coefficients and conductivities by 1% or less, with a coefficient's size taken as at least 86 μV/K and at most 500.", "The undoped values hang on the gap, and the coefficient above all on the assumption that electrons and holes have the same relaxation time. At 900 K they hold only for a perfect crystal, since a real one's defects can outnumber so few carriers. At 300 and 600 K so few carriers cross the gap that they aren't given.", "The remaining notes are on the crystal's structure and ground state.", "An estimate puts this formula's other structure higher. It rests on a stored DFT result in the DFT code's r²SCAN, shifted by a fit to the scale of the DFT code's r²SCAN+rVV10. Only the shift depends on a structure that a learned potential relaxed."]}, "run_times": {"this_property": ["r²SCAN single point, 2 runs (10 atoms): 16 s (24 k-points) and 33 s (96 k-points) on 4 vCPUs (AMD EPYC).", "r²SCAN single point with band energies, 2 runs (10 atoms, 24 k-points): 17 s (bands at 4 k-points) and 40 s (bands at 49 k-points) on 4 vCPUs (AMD EPYC).", "r²SCAN+SOC single point with band energies, 3 runs (10 atoms, 24 k-points): from 23 s (bands at 28 k-points) to 59 s (bands at 98 k-points) on 16 vCPUs (Intel Xeon), summing to 1.9 min.", "r²SCAN+SOC single point with band energies, 2 runs (10 atoms, 24 k-points, bands at 231 k-points): 96 s to 3.5 min each on 16 vCPUs (Intel Xeon).", "BoltzTraP2, band interpolation and Boltzmann transport, 3 runs (10 atoms, 10 bands): from 10 s (323 irreducible k-points) to 16 s (594 irreducible k-points) on 4 vCPUs (AMD EPYC), summing to 40 s.", "BoltzTraP2, band interpolation and search for valleys (10 atoms, 10 bands, 138 irreducible k-points): 2 s on 4 vCPUs (Intel Xeon).", "Together these used 2.0 vCPU-hours."]}}